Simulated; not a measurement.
{"formula": "Mn8O13F3", "space_group": "P1", "property": "magnetic ground state among collinear orders", "method": {"name": "r²SCAN+U (U = 1.7 eV on Mn)", "program": "dft", "known_error": "On oxides and halides with a U in our tests, it told rightly whether a magnet has a net moment or is an antiferromagnet in 158 of 184, missed measured ordered moments by 0.3 μB on average, and gave an order to 10 of 11 that really have none. Its competing phases and elements may have used any of our builds. Put on one zero, their energies agreed within 0.13 meV per atom in nine of ten, but about one magnetic run in fifty ended in another state."}, "notes": ["The moments are spins alone, and a site's is that within a sphere whose radius is about 0.4 of its atom's shortest bond.", "A label such as Mn1 counts that element's sites, in the structure's order.", "The polarisation is averaged over about 0.1 eV."], "caution": "Some of these results are doubtful; see the notes after them.", "values": {"magnetic_order": "ferromagnetic", "kind_of_order_is_decided_in_this_method": false, "net_moment_μB_per_formula_unit": 27.0, "magnetisation_T": 1.34, "site_moments_μB": {"Mn1": 2.69, "Mn2": 3.24, "Mn3": 3.09, "Mn4": 2.84, "Mn5": 2.78, "Mn6": 3.04, "Mn7": 2.88, "Mn8": 3.36, "O1": -0.05, "O2": -0.05, "O3": -0.04, "O4": -0.06, "O5": -0.1, "O6": -0.11, "O7": -0.09, "O8": -0.09, "O9": -0.1, "O10": -0.04, "O11": -0.05, "O12": -0.1, "O13": -0.12, "F1": 0.03, "F2": 0.05, "F3": 0.04}, "spin_polarisation_at_fermi_level_percent": 100, "whole_band_gap_of_the_insulating_spin_eV": 2.96, "list_of_orders": [{"order": "parallel spins", "energy_meV_per_magnetic_atom": 0}, {"order": "spins opposed in none of the Mn1–Mn5 pairs at 2.84 Å, all of the Mn4–Mn8 pairs at 2.87 Å, all of the Mn1–Mn8 pairs at 3.30 Å, all of the Mn5–Mn8 pairs at 3.45 Å, none of the Mn2–Mn5 pairs at 3.49 Å and none of the Mn4–Mn5 pairs at 3.49 Å", "energy_meV_per_magnetic_atom": 7.8}, {"order": "spins opposed in all of the Mn1–Mn5 pairs at 2.84 Å, none of the Mn4–Mn8 pairs at 2.87 Å, all of the Mn1–Mn8 pairs at 3.30 Å, none of the Mn5–Mn8 pairs at 3.45 Å, none of the Mn2–Mn5 pairs at 3.49 Å and none of the Mn4–Mn5 pairs at 3.49 Å", "energy_meV_per_magnetic_atom": 9.3}]}, "structure": {"cell": {"a": 4.898, "b": 5.424, "c": 8.849, "alpha": 89.42, "beta": 89.37, "gamma": 89.73}, "sites": [["Mn", "1a", 0, 0, 0], ["Mn", "1a", 0.0008, 0.5518, 0.7472], ["Mn", "1a", 0.0021, 0.0579, 0.505], ["Mn", "1a", 0.4851, 0.2418, 0.2551], ["Mn", "1a", 0.5011, 0.7363, 0.9994], ["Mn", "1a", 0.5164, 0.2438, 0.7475], ["Mn", "1a", 0.5189, 0.7497, 0.5054], ["Mn", "1a", 0.9992, 0.5388, 0.2464], ["O", "1a", 0.1676, 0.2799, 0.3633], ["O", "1a", 0.1779, 0.7704, 0.8865], ["O", "1a", 0.3205, 0.9884, 0.1182], ["O", "1a", 0.3292, 0.4913, 0.1283], ["O", "1a", 0.3401, 0.5068, 0.638], ["O", "1a", 0.339, 0.0085, 0.6162], ["O", "1a", 0.6667, 0.5011, 0.3612], ["O", "1a", 0.6757, 0.4978, 0.869], ["O", "1a", 0.6763, 0.0065, 0.3834], ["O", "1a", 0.678, 0.992, 0.8838], ["O", "1a", 0.8232, 0.7651, 0.1126], ["O", "1a", 0.8386, 0.7847, 0.6095], ["O", "1a", 0.8427, 0.2839, 0.638], ["F", "1a", 0.1701, 0.2553, 0.8758], ["F", "1a", 0.1891, 0.7831, 0.3866], ["F", "1a", 0.8176, 0.2439, 0.1248]], "relaxed_in": "r²SCAN+U (U = 1.7 eV on Mn)", "starting_structure": "a calculated one from the Materials Project"}, "ground_state": {"method": "r²SCAN+U", "program": "dft", "energy_above_hull_meV_per_atom": 63}, "notes_on_the_results": {"notes": ["By their coarse meshes of k-points, the list's energies can be several meV off.", "This is the lowest state found from 61 collinear starts. The list's distances and energies, per Mn, are from rougher runs with fewer k-points, on the structure relaxed from parallel spins. The list leaves out further states, from +10.0 up.", "The electrons with a U may settle in several states, and this is the lowest that a search found in this cell.", "It is a half-metal, with its gap in the minority spin.", "The crystal comes out as a metal with its U, which suits insulators: a U favours moments, and an order of charges or orbitals that would open a gap can be missed."]}}